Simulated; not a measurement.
{"formula": "Eu3Ag2", "space_group": "P4/mbm", "property": "surface energy and work function", "of": {"face": "(1 0 0)", "termination": "half a plane of Eu, with Ag at 1.03 Å beneath it as cut"}, "method": {"name": "r²SCAN on a slab", "program": "dft", "known_error": "In our r²SCAN tests on four faces of Fe and Ni, work functions were 0.25 to 1.0 eV too low, and Fe's mean surface energy matched measurement; other magnets' are untested."}, "notes": ["The slab was started in the crystal's magnetic order, and no other was tried at the face.", "The surface stress is rough: in our test on one face of a metal, it went from 0.8 to 1.9 N/m with the mesh and the thickness.", "The moments are sizes, for each element's outermost atoms, however deep those lie. Each is within a sphere whose radius is about 0.4 of its atom's shortest bond, so a change in that bond at the face changes the value by that alone.", "The cut leaves half of one plane on each side, and a face that ends in a whole plane can have very different values.", "The cut breaks 16.4 Eu–Ag (3.28 to 3.33 Å), 10.9 Eu–Eu (3.81 Å) and 2.7 Ag–Ag (2.92 Å) bonds per nm², for the two new faces together.", "The slab is bare and stoichiometric. A learned potential (PET-OMat) chose its cut and starting positions, from which r²SCAN relaxed it. A reconstruction may have been missed, and no other thickness was tried.", "The remaining notes are on the crystal's structure and ground state.", "r²SCAN puts Eu's filled 4f levels too high, which narrows the gap of a compound of divalent Eu or closes it, and its volume can be 5% too small.", "r²SCAN can choose the wrong magnetic order in a metal."], "caution": "The crystal's structure or ground state is in some doubt; see the notes after the results.", "values": {"surface_energy_J_per_m2": 0.68, "work_function_eV": 2.7, "tensile_surface_stress_averaged_over_directions_N_per_m": 0.4, "outer_atoms_move_out_from_slab_middle_A": {"Eu": 0.04}, "moment_within_spheres_of_topmost_atoms_μB": {"Eu": 7.04}, "their_moment_within_spheres_in_the_crystal_μB": {"Eu": 7.05}}, "structure": {"cell": {"a": 8.396, "c": 4.357}, "sites": [["Eu", "2a", 0, 0, 0], ["Eu", "4h", 0.1662, 0.6662, 0.5], ["Ag", "4g", 0.377, 0.877, 0]], "relaxed_in": "r²SCAN", "starting_structure": "a measured one from the Crystallography Open Database", "slab": {"atoms": 40, "thickness_A": 16.8, "surface_cell": {"a": 4.36, "b": 16.79, "gamma": 90.0}}}, "ground_state": {"method": "r²SCAN", "program": "dft", "energy_above_hull_meV_per_atom": 2, "magnetic_order": "ferromagnetic"}, "notes_on_the_results": {"notes": ["Another cut of this face gives 0.68 J/m², as the mean of its two sides.", "The remaining notes are on the crystal's structure and ground state.", "Learned potentials relaxed some other structures of this formula and put them higher, and DFT didn't calculate them, so one may still be lower."]}, "run_times": {"this_property": ["The learned potential PET-OMat, first guess at the structure, which DFT may not use (10 atoms): 8 s on 4 vCPUs (Intel Xeon).", "The learned potential PET-OMat, screening and relaxations of candidate slabs, 3 runs (at most 96 atoms): from 31 s (1 face) to 3.3 min (11 faces) on 16 vCPUs (AMD EPYC), summing to 4.4 min.", "r²SCAN relaxation in a fixed cell, 5 runs (spin-polarised, cell with vacuum): from 2.2 min (20 atoms, 36 k-points, 4 steps) to 7.2 min (40 atoms, 18 k-points, 4 steps) on 16 vCPUs (Intel Xeon), summing to 23 min.", "r²SCAN single point, 9 runs (spin-polarised): from 43 s (10 atoms, 728 k-points) to 8.9 min (40 atoms, 39 k-points, cell with vacuum) on 16 vCPUs, summing to 39 min.", "Together these used 18 vCPU-hours.", "These runs were for 5 cuts of its faces together."]}}